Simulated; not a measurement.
{"formula": "TaB2", "space_group": "P6/mmm", "property": "relaxed structure and ground state", "method": {"name": "HSEsol", "program": "dft", "in_general": "The crystal is relaxed with density functional theory in a plane-wave PAW code, using HSEsol, a hybrid of PBEsol with a quarter of exact exchange at short range, with spin. DFT starts from a learned potential's guess (PET-MAD or PET-OMat) where that lies near the starting structure, and from the starting structure too where the guess goes far. A few collinear magnetic orders are tried wherever a moment survives, and the relaxation keeps the starting symmetry unless such an order lowers it. All this is at 0 K, for perfectly ordered crystals, without zero-point energy, spin–orbit coupling, a Hubbard U or long-range dispersion forces. Here r²SCAN relaxes each crystal first and searches its magnetic orders. HSEsol then relaxes it again on a coarser k-mesh, and its energy is corrected to the usual mesh by the change that r²SCAN shows between the two. In HSE06, where we tested it, that leaves an error of about 2 meV per atom in an insulator, and up to 20 in a metal. Where both functionals give a crystal no moments and a gap of over 0.15 eV, and r²SCAN shows that the coarser mesh displaces its structure, that is corrected in the same way.", "caveats": ["HSEsol keeps HSE06's screening length, which HSE06's authors chose partly by its agreement with 13 solids' measured band gaps."]}, "notes": ["HSEsol began from r²SCAN's result, and ran on a coarser k-mesh. Its energy is corrected to the usual mesh by the change that r²SCAN shows between the two, which in a metal leaves it uncertain by 5 to 20 meV per atom."], "values": {"volume_Å3_per_atom": 8.94, "density_g_per_cm3": 12.54, "formation_energy_eV_per_atom": -0.758, "band_gap_eV": 0.0, "magnetic_order": "none"}, "structure": {"cell": {"a": 3.081, "c": 3.263}, "sites": [["Ta", "1a", 0, 0, 0], ["B", "2d", "1/3", "2/3", 0.5]], "relaxed_in": "HSEsol", "starting_structure": "a measured one from the Crystallography Open Database", "before_relaxation": {"space_group": "P6/mmm", "cell": {"a": 3.098, "c": 3.24}, "sites": [["Ta", "1a", 0, 0, 0], ["B", "2d", "1/3", "2/3", 0.5]]}}, "measured": ["Measured at an unlisted temperature: a = 3.098 Å and c = 3.240 Å (Rieger et al., Monatshefte für Chemie - Chemical Monthly, 1965; COD 1510838). The relaxed volume is 0.4% smaller."], "notes_on_the_results": {"notes": ["Relaxed TaB₂: space group P6/mmm, 3 atoms in the primitive cell, 8.94 Å³ per atom, 12.54 g/cm³", "Neighbours: Ta has 12 B at 2.41 Å and 8 Ta (6 at 3.08 and 2 at 3.26 Å). B has 3 B at 1.78 Å and 6 Ta at 2.41 Å.", "Formation energy: −0.758 eV per atom, from bcc Ta (space group Im-3m) and α-rhombohedral B (space group R-3m).", "Magnetism: no moments. No lower state with moments came from a search in r²SCAN, or from a start with high spins in HSEsol.", "r²SCAN had relaxed the crystal to 9.11 Å³ per atom.", "Band gap (HSEsol): none, so it is a metal."]}, "run_times": {"this_calculation": ["r²SCAN single point, 6 runs (3 atoms): from 1 s (1,584 k-points, light settings) to 6 s (448 k-points, spin-polarised) on 4 vCPUs, summing to 20 s.", "r²SCAN relaxation, 2 runs (3 atoms): 10 s (1,584 k-points, 4 steps) and 12 s (8,820 k-points, 5 steps) on 4 vCPUs (AMD EPYC).", "HSEsol single point, 3 runs (3 atoms, 10×10×10 k-mesh): from 15 s to 24 s (spin-polarised) on 16 vCPUs (Intel Xeon), summing to 60 s.", "HSEsol relaxation (3 atoms, 10×10×10 k-mesh, 5 steps): 39 s on 16 vCPUs (Intel Xeon).", "Together these used 29 vCPU-minutes."]}}